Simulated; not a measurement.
{"formula": "CuCdPu2O8", "space_group": "Cmmm", "property": "orbital make-up of the electronic states", "method": {"name": "r²SCAN+U (U = 1 eV on Pu), with Löwdin's projections of the states", "program": "dft", "known_error": "We haven't tested it with a U on an f shell, and without a U another choice of orbitals often changes a share by 10 to 60% of itself, and typically moves a centre by 0.1 eV, or by 0.3 for an early metal's d and 0.7 for a metal's p."}, "notes": ["The DFT code projects the states on free atoms' orbitals, made orthogonal by Löwdin's method, and our own script averages over energy, so counts and shares are approximate.", "A shell's centre is the mean energy of the middle 80% of its filled states, over all its element's atoms, and its marks are the means around their 10% and 90% points. Its count includes its share of the bonds, so a formally empty shell has one too.", "What a shell has below the lowest energy that is counted, as in the 2s bands of N, O and F, is left out, so its count can be short.", "In our tests against measurement (in arXiv:1505.05245 and arXiv:2007.11150), r²SCAN put the d states of Zn and Cd 1.6 to 3.2 eV too high.", "Energies are from the valence-band top, and states are counted down to −12 eV, or −17 for Cd 4d. A shell may have gaps between its marks, so its centre is a mean and needn't be a level. Weight in a distant band can pull a mark far out, and the centre too.", "The U lowers the filled states of the shell that it acts on and raises the empty ones, so these figures depend on its size.", "In reality the 5f states of Pu are much changed by spin–orbit coupling and by correlation, which are left out, so their figures are only a rough guide.", "The shares of the highest filled and the lowest empty state are means over any states that are degenerate with them. Those within 0.3 eV can differ, since a flatter band nearby can outweigh that state.", "The rest of the states lies in shells that aren't named, such as most elements' outer s, or in no orbital, as between the atoms. Most metals' empty p shells aren't projected on, so their neighbours' counts and shares take in part of that weight.", "The d shell of Pu is wide enough to take in part of the neighbours' states, so its weight in the filled states can be too high.", "The remaining notes are on the crystal's structure and ground state.", "r²SCAN+U can choose the wrong magnetic order, or give one to a crystal that really has none."], "caution": "The crystal's structure or ground state is in some doubt; see the notes after the results.", "structure": {"cell": {"a": 6.659, "b": 6.62, "c": 7.061}, "sites": [["Cu", "2a", 0, 0, 0], ["Cd", "2d", 0, 0, 0.5], ["Pu", "4l", 0, 0.5, 0.2446], ["O", "4i", 0, 0.2914, 0], ["O", "4j", 0, 0.3145, 0.5], ["O", "8o", 0.2185, 0, 0.2366]], "relaxed_in": "r²SCAN+U (U = 1 eV on Pu)", "starting_structure": "a calculated one from the Alexandria database"}, "values": {"filled_shells": {"Cu 3d": {"electrons_per_atom": 9.2, "centre_eV": -1.97, "lower_mark_eV": -4.2, "upper_mark_eV": -0.5}, "Cd 4d": {"electrons_per_atom": 9.9, "centre_eV": -6.75, "lower_mark_eV": -7.1, "upper_mark_eV": -4.6}, "Pu 6d": {"electrons_per_atom": 1.5, "centre_eV": -3.75, "lower_mark_eV": -5.3, "upper_mark_eV": -1.8}, "Pu 5f": {"electrons_per_atom": 4.7, "centre_eV": -1.95, "lower_mark_eV": -3.7, "upper_mark_eV": -0.4}, "O 2p": {"electrons_per_atom": 4.6, "centre_eV": -2.78, "lower_mark_eV": -4.9, "upper_mark_eV": -0.7}}, "shares_within_0.3_eV_of_the_valence_band_top_percent": {"O 2p": 42, "Cu 3d": 27, "Pu 5f": 25, "Pu 6d": 1, "Cd 4d": 1, "the rest": 4}, "shares_within_0.3_eV_of_the_conduction_band_bottom_percent": {"Pu 5f": 56, "O 2p": 20, "Cu 3d": 19, "Pu 6d": 1, "the rest": 4}, "shares_of_the_highest_filled_state_percent": {"O 2p": 49, "Pu 5f": 38, "Cu 3d": 8, "Pu 6d": 1, "the rest": 3}, "shares_of_the_lowest_empty_state_percent": {"Cu 3d": 51, "O 2p": 21, "Pu 5f": 18, "Pu 6d": 4, "the rest": 6}}, "ground_state": {"method": "r²SCAN+U", "program": "dft", "energy_above_hull_meV_per_atom": 150, "magnetic_order": "antiferromagnetic"}, "notes_on_the_results": {"notes": ["The remaining notes are on the crystal's structure and ground state.", "The ground state's moments on plutonium are the spins alone, without the orbital moments that spin–orbit coupling brings. The real moments on plutonium, and their order, may be quite different, or they may vanish.", "An order of the f orbitals strains the crystal by up to 0.7% and shifts atoms by up to 0.08 Å, which is averaged out in the structure that is given.", "The electrons with a U may settle in several states, and this is the lowest that a search found in this cell.", "The crystal has moments on Cu, which has no U, and in our tests on such compounds the gap in r²SCAN+U was typically a third of HSE06's."]}, "run_times": {"this_property": ["r²SCAN+U single point with density of states (24 atoms, 4×4×4 k-mesh, 648-point k-mesh for the density of states, spin-polarised): 2.1 min on 16 vCPUs (Intel Xeon)."]}}